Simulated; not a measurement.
{"formula": "SiC", "space_group": "F-43m", "property": "a dopant's or impurity's charge states, levels and formation energy", "of": {"defect": "Te on C's site"}, "series": ["Guests on C's site in SiC (F-43m)", "Te on C's site in different crystals"], "results": {"r²SCAN": {"method": {"name": "r²SCAN supercell at one k-point, searched from several starting structures in PBEsol, corrected for its size, and set against HSE06's band edges, with the energies of the states that are stable or nearly so from a larger supercell of 144 atoms", "program": "VASP 6.6.1 for the supercells and the alignment of the band edges, and our DFT code for the host's permittivities, gap in HSE06 and competing phases, with our own scripts for the search, the relaxations and the size correction", "known_error": "As it's run here, against 16 measured levels of s and p elements on a site (12 in Si or Ge), this method was 0.09 eV off on average, or 7% of the gap (34% at worst), where guessing mid-gap is 31% off. That passed our mark. It gave no value for 2 more. The tests of the method as it's run here weren't blind: the calculation, and our rules for which values count, were refined after results on those cases had been seen, though nothing was fitted to them. Formation energies were checked only for 8 interstitial 3d metals in Si, and were 0.43 eV (16%) from measured ones on average, and mostly too low.", "formation_energies": "They are VASP's, all lowered by 0.06 eV, which is our DFT code's difference from it on single points at a charge of +2, each with its own elements. That is because VASP's PAW files here are lighter."}, "values": {"host_band_gap_in_HSE06_eV": 2.23, "stable_charges": [2, 1, 0], "further_charges_may_be_stable": true, "transition_levels": [{"charges": "+2/+1", "above_valence_band_eV": 1.94, "below_conduction_band_eV": 0.29}, {"charges": "+1/0", "above_valence_band_eV": null, "below_conduction_band_eV": null}], "formation_energy_with_fermi_level_at_valence_band_top_eV": {"+2": 3.33, "+1": 5.26, "0": null}, "formation_energy_with_fermi_level_in_mid_gap_eV": 5.55, "growth_for_these_energies": {"favours_the_defect": "most", "chemical_potentials_from_elements_at_0_K_eV": {"Te": -0.21, "C": -0.59}, "in_equilibrium_with": ["elemental Si", "solid Si₂Te₃ from our own calculations"]}, "unpaired_electrons": {"+2": 0, "+1": 1}, "capture_of_a_carrier": {"charge_before": 1, "captures": "hole", "zero_phonon_line_eV": 1.94, "relaxation_energy_eV": 0.15, "mean_phonon_energy_meV": 79, "huang_rhys_factor": 1.8, "classical_barrier_to_nonradiative_capture_eV": 5.48, "emission_peak_if_radiative_eV": 1.79, "emission_width_at_300_K_eV": 0.27}}, "bader_charges": {"method": "Bader's partition of r²SCAN's density in our DFT code, on VASP's structures and spins, in units of e. They are usually much smaller than formal charges.", "by_the_cell's_charge": {"+2": {"guest": -1.36, "atom_that_it_replaces": -2.89, "nearest_neighbours": [{"element": "Si", "count": 4, "mean_charge": 2.81, "in_the_perfect_crystal": 2.89}]}, "+1": {"guest": -1.34, "atom_that_it_replaces": -2.89, "nearest_neighbours": [{"element": "Si", "count": 4, "mean_charge": 2.76, "in_the_perfect_crystal": 2.89}]}}}, "second_code": {"method": "Our DFT code repeated the stable states in r²SCAN as single points on VASP's structures and spins, with its own PAW files and its own energies of the elements. It then searched each for a lower electronic state, with the spin free and the atoms held. The structures, the band edges, any change in a larger supercell and any hydrogen-like estimate are taken from the first calculation, so those aren't checked.", "levels_above_valence_band": {"(+2/+1)": {"VASP_eV": 1.94, "dft_eV": 1.94, "difference_as_percent_of_the_gap": 0.3}}, "formation_energy_from_the_elements_in_mid_gap": {"VASP_eV": 5.99, "dft_eV": 5.93, "difference_as_percent": -1.0}, "search_by_charge": {"+2": "It found no state more than 0.05 eV lower.", "+1": "It found no state more than 0.05 eV lower."}}, "g0w0": {"method": "Our DFT code ran G₀W₀ from r²SCAN, without spin–orbit coupling, on the host's own cell, with a k-mesh of 6×6×6, and on the defect's closed shells, with the supercell's 72 sites and one k-point. A closed shell's quasiparticle gives the level with the atoms held, and our own code corrects that for the cell's size, taking its charge as a point. VASP's energy of the relaxation that follows is added where an electron leaves, and subtracted where one arrives. A level that takes several electrons at once is the mean of its steps. These levels weren't converged in the cell's size or checked against measurements, and a d or f level can depend strongly on the functional from which G₀W₀ starts.", "host's_gap_eV": 2.59, "levels": {"(+2/+1)": {"r²SCAN's_level_as_percent_of_HSE06's_gap": 87, "G₀W₀'s_level_above_its_valence_band_eV": 1.98, "as_percent_of_its_gap": 76, "steps": [{"from_charge": 2, "to_charge": 1, "G₀W₀'s_level_with_the_atoms_held_eV": 2.03, "r²SCAN's_relaxation_energy_eV": 0.17, "change_in_a_larger_supercell_eV": 0.12}]}}}}, "HSE06": {"method": {"name": "HSE06 supercell at one k-point, with the atoms relaxed from where r²SCAN left them after a search in PBEsol, and corrected for its size, with r²SCAN's changes of energy in a larger supercell of 144 atoms", "program": "Our DFT code, after the semilocal runs in VASP 6.6.1, with our own scripts for the search, the relaxations and the size correction", "known_error": "As it's run here, against 18 measured levels of s and p elements on a site (13 in Si or Ge), this method was 0.08 eV off on average, or 9% of the gap (36% at worst), and mostly too high, where guessing mid-gap is 32% off. That passed our mark. The tests of the method as it's run here weren't blind: the calculation, and our rules for which values count, were refined after results on those cases had been seen, though nothing was fitted to them."}, "values": {"host_band_gap_eV": 2.23, "stable_charges": [2, 1, 0], "further_charges_may_be_stable": true, "transition_levels": [{"charges": "+2/+1", "above_valence_band_eV": 1.87, "below_conduction_band_eV": 0.36, "doubt": "One of its states may have a widely spread carrier, so it is less sure"}, {"charges": "+1/0", "above_valence_band_eV": 2.17, "below_conduction_band_eV": 0.06, "doubt": "One of its states may have a widely spread carrier, so it is less sure"}]}}, "DD-RSH-CAM": {"method": {"name": "DD-RSH-CAM supercell at one k-point, with the atoms relaxed from where r²SCAN left them after a search in PBEsol, and corrected for its size, with r²SCAN's changes of energy in a larger supercell of 144 atoms", "program": "Our DFT code, after the semilocal runs in VASP 6.6.1, with our own scripts for the search, the relaxations and the size correction", "known_error": "As it's run here, against 16 measured levels of s and p elements on a site (13 in Si or Ge), this method was 0.10 eV off on average, or 10% of the gap (42% at worst), and mostly too high, where guessing mid-gap is 31% off. That passed our mark. It gave no value for 2 more. The tests of the method as it's run here weren't blind: the calculation, and our rules for which values count, were refined after results on those cases had been seen, though nothing was fitted to them."}, "values": {"stable_charges": null, "transition_levels": null}}}, "agreement": "The functionals r²SCAN and HSE06 agree that this defect can turn positive (a donor level), and that it is stable at a charge of +2, +1 and 0. A level counts here however deep it is, and needn't dope the crystal. Further charges may be stable in each. The defect has no settled list of charges in DD-RSH-CAM. The one level that can be compared is (+2/+1): r²SCAN and HSE06 put it 87% and 84% of the way up their gaps, and differ by 3% of the gap. Levels that aren't settled in r²SCAN and DD-RSH-CAM are left out of this comparison, and may differ more. These results aren't independent: the hybrids start from r²SCAN's structures and spins, or from each other's, and try no other charge, and r²SCAN takes HSE06's band edges.", "formation_energy_from_the_elements_in_mid_gap": {"about": "The guest comes from its element at 0 K, and any atom that it replaces returns to its own, so no compound limits their chemical potentials. The Fermi level is in the middle of HSE06's gap, and each method has its own lowest charge there. The elements have r²SCAN's structures and magnetic orders in each method, but for weak moments and moves worth under 0.05 eV, and any change that r²SCAN found in a larger supercell is added in each. Unless it's noted otherwise, the r²SCAN and rev-vdW-DF2 values are VASP's, shifted by our DFT code's difference from it on single points in r²SCAN. The HSE06 value comes from the same code and supercells as its levels, with no dispersion forces. The rev-vdW-DF2 value comes from single points in VASP on r²SCAN's structures and spins, at each charge within 0.5 eV of the lowest in r²SCAN. HSE06's and rev-vdW-DF2's formation energies haven't been checked against measurements.", "r²SCAN": {"program": "VASP, shifted towards our DFT code", "charge": 2, "energy_eV": 5.93}, "HSE06": {"program": "our DFT code", "charge": 2, "energy_eV": 5.7, "by_charge_with_fermi_level_at_valence_band_top_eV": {"+2": 3.47, "+1": 5.34, "0": 7.51}}, "rev-vdW-DF2": {"program": "VASP, shifted towards our DFT code", "charge": 2, "energy_eV": 5.94}, "agreement": {"on_the_sign": "they agree", "spread_eV": 0.24, "spread_as_percent_of_the_mean_size": 4}}, "explaining_quantities": {"about": "These are for the first supercell, and the charges that came out stable, except those whose energy is only an estimate. Each functional relaxes from the last one's structure, and stops once it's predicted to gain under 8 meV more (16 in r²SCAN, after its first step), so distances may be a few hundredths of an Å off its own minimum, or still the last one's. One k-point can split bonds that should be equal, by as much as 6% for a soft centre in a narrow gap, and so a splitting of that size doesn't show a real distortion. A guest's move off its site may be false too. Orbitals are Kohn–Sham ones at the supercell's one k-point, which misses the band edges, and count from that functional's own valence-band top with no correction for the cell's charge, so they aren't transition levels. The nearest atoms needn't all be bonded.", "host_band_edges_on_r²SCAN's_structure_with_the_mean_potentials_aligned": {"r²SCAN": {"valence_band_top_eV": 0.0, "conduction_band_bottom_eV": 1.72}, "HSE06": {"valence_band_top_eV": -0.49, "conduction_band_bottom_eV": 1.74}}, "host_static_permittivity_in_r²SCAN_principal_values": [9.9, 9.9, 9.9], "r²SCAN": {"moments_and_shares": "within VASP's atomic spheres", "nearest_atoms_of_the_replaced_atom_Å": {"Si": [1.89, 1.89, 1.89, 1.89]}, "by_charge": {"+2": {"nearest_atoms_Å": {"Si": [2.33, 2.34, 2.34, 2.34]}, "guest_off_its_site_Å": 0.0, "largest_move_of_a_host_atom_Å": 0.45, "the_cell's_moment_μB": 0, "highest_filled_orbital": {"eV": -0.18, "percent_on_the_guest": 5}, "lowest_empty_orbital": {"eV": 1.94, "percent_on_the_guest": 6}}, "+1": {"nearest_atoms_Å": {"Si": [2.35, 2.35, 2.35, 2.37]}, "guest_off_its_site_Å": 0.02, "largest_move_of_a_host_atom_Å": 0.5, "the_cell's_moment_μB": 1, "moment_on_the_guest_μB": 0.01, "highest_filled_orbital": {"eV": 1.69, "percent_on_the_guest": 6}, "lowest_empty_orbital": {"eV": 1.99, "percent_on_the_guest": 6}}}}, "HSE06": {"moments_and_shares": "Hirshfeld's and Voronoi's, in our DFT code", "nearest_atoms_of_the_replaced_atom_Å": {"Si": [1.89, 1.89, 1.89, 1.89]}, "by_charge": {"+2": {"no_atom_moved_in_this_functional": true, "nearest_atoms_Å": {"Si": [2.33, 2.34, 2.34, 2.34]}, "guest_off_its_site_Å": 0.0, "largest_move_of_a_host_atom_Å": 0.45, "the_cell's_moment_μB": 0, "highest_filled_orbital": {"eV": -0.19, "percent_on_the_guest": 4}, "lowest_empty_orbital": {"eV": 2.48, "percent_on_the_guest": 2}}, "+1": {"no_atom_moved_in_this_functional": true, "nearest_atoms_Å": {"Si": [2.35, 2.35, 2.35, 2.37]}, "guest_off_its_site_Å": 0.02, "largest_move_of_a_host_atom_Å": 0.5, "the_cell's_moment_μB": 1, "moment_on_the_guest_μB": 0.02, "highest_filled_orbital": {"eV": 2.0, "percent_on_the_guest": 2}, "lowest_empty_orbital": {"eV": 2.53, "percent_on_the_guest": 2}}, "0": {"nearest_atoms_Å": {"Si": [2.37, 2.37, 2.38, 2.4]}, "guest_off_its_site_Å": 0.02, "largest_move_of_a_host_atom_Å": 0.53, "the_cell's_moment_μB": 0, "highest_filled_orbital": {"eV": 2.08, "percent_on_the_guest": 2}, "lowest_empty_orbital": {"eV": 3.07, "percent_on_the_guest": 2}}}}, "DD-RSH-CAM": {"moments_and_shares": "Hirshfeld's and Voronoi's, in our DFT code", "nearest_atoms_of_the_replaced_atom_Å": {"Si": [1.89, 1.89, 1.89, 1.89]}, "by_charge": {"+2": {"is_settled": false, "no_atom_moved_in_this_functional": true, "nearest_atoms_Å": {"Si": [2.33, 2.34, 2.34, 2.34]}, "guest_off_its_site_Å": 0.0, "largest_move_of_a_host_atom_Å": 0.45, "the_cell's_moment_μB": 0, "highest_filled_orbital": {"eV": -0.2, "percent_on_the_guest": 4}, "lowest_empty_orbital": {"eV": 2.71, "percent_on_the_guest": 2}}, "+1": {"is_settled": false, "no_atom_moved_in_this_functional": true, "nearest_atoms_Å": {"Si": [2.35, 2.35, 2.35, 2.37]}, "guest_off_its_site_Å": 0.02, "largest_move_of_a_host_atom_Å": 0.5, "the_cell's_moment_μB": 1, "moment_on_the_guest_μB": 0.02, "highest_filled_orbital": {"eV": 1.93, "percent_on_the_guest": 2}, "lowest_empty_orbital": {"eV": 2.77, "percent_on_the_guest": 2}}, "0": {"is_settled": false, "nearest_atoms_Å": {"Si": [2.37, 2.37, 2.38, 2.4]}, "guest_off_its_site_Å": 0.02, "largest_move_of_a_host_atom_Å": 0.53, "the_cell's_moment_μB": 0, "highest_filled_orbital": {"eV": 2.01, "percent_on_the_guest": 2}, "lowest_empty_orbital": {"eV": 3.31, "percent_on_the_guest": 2}}}}}, "structure": {"host": {"relaxed_in": "r²SCAN", "relaxed_by": "our DFT code", "cell": {"a": 4.357}, "sites": [["Si", "4a", 0, 0, 0], ["C", "4c", 0.25, 0.25, 0.25]], "starting_structure": "a measured one from the Crystallography Open Database"}, "defect_in_r²SCAN": {"supercell_vectors_Å": [[0.0, -4.357, 8.713], [8.713, 0.0, 4.357], [-4.357, 8.713, 0.0]], "the_16_nearest_atoms_from_the_guest_by_charge_Å": {"+2": [["Si", -1.35, -1.34, -1.35], ["Si", 1.35, 1.35, -1.35], ["Si", 1.35, -1.35, 1.35], ["Si", -1.35, 1.36, 1.35], ["C", 2.23, 0.0, -2.24], ["C", -2.24, -2.23, 0.0], ["C", -0.01, -2.24, -2.23], ["C", -2.23, 0.01, 2.24], ["C", 0.0, 2.24, 2.23], ["C", 0.0, -2.23, 2.24], ["C", 2.23, -2.24, 0.0], ["C", 2.24, 2.23, -0.01], ["C", 2.24, 0.0, 2.23], ["C", -2.24, 0.0, -2.24], ["C", -2.24, 2.25, 0.0], ["C", 0.0, 2.24, -2.24]], "+1": [["Si", -1.37, -1.34, -1.36], ["Si", 1.34, 1.37, -1.36], ["Si", -1.36, 1.38, 1.35], ["Si", 1.37, -1.36, 1.37], ["C", 2.23, -2.23, -0.02], ["C", -0.02, -2.22, 2.24], ["C", -2.24, -2.22, 0.0], ["C", 2.24, 0.02, 2.23], ["C", 2.22, 0.01, -2.24], ["C", -0.01, -2.23, -2.24], ["C", -2.23, 0.02, 2.23], ["C", 0.0, 2.25, 2.22], ["C", 2.23, 2.24, -0.01], ["C", -2.25, 0.02, -2.24], ["C", -2.24, 2.25, -0.01], ["C", -0.01, 2.25, -2.25]]}}}, "notes": {"on all the methods": ["Charges from +2 to 0 were calculated, in a supercell of 72 atoms whose images lie 9.7 Å apart. There, at one mean-value k-point, away from Γ, VASP relaxed 21 defect structures with PBEsol, and then, with r²SCAN, the best at each charge that the defect held. A relaxation stops, often at its first step in the second functional, once it is predicted to gain under 4 meV more in the first or 8 meV in the second (16 after its first step), and that gain is counted. One that runs out of steps may have up to 50 meV left. The size correction (after Kumagai and Oba) uses a static permittivity of 9.9. Of the structures in PBEsol, 12 began from random distortions, at charges of +2, +1 and 0. Where PBEsol left other forms near the best there, the lowest few were relaxed in r²SCAN too. That stage found no clearly lower state that is counted.", "Every value leaves out spin–orbit coupling, which in r²SCAN hardly changes the host's gap.", "The host was relaxed with its symmetry kept. On a coarser k-mesh that both codes took, VASP's gap with the supercell's PAW files differs from our DFT code's in HSE06 by +0.004 eV (+0.2%), and in DD-RSH-CAM by +0.025 eV (+1.0%).", "DD-RSH-CAM's share of exact exchange comes from the electronic permittivity in r²SCAN, and wasn't made self-consistent. Fitted to the screening in the random-phase approximation on r²SCAN's bands, its inverse range is 1.45 Å⁻¹.", "The search can still miss a lower structure. In 91 settled defects of a random sample, twelve further random starting structures at each charge that they held lowered the least energy at some Fermi level by over 0.1 eV in 11, in r²SCAN's first supercell. The median of those falls was 0.4 eV (17% of the gap), and the largest 1.9 eV. Counting unstable charges too, 27 of 424 states fell by over 0.1 eV. This record's values include no such further random structures.", "To scale any error here, 0.1 eV is 4.5% of this crystal's gap in HSE06. The tests and other runs of ours that the methods' notes cite mostly used earlier builds of the programs."], "on r²SCAN": ["Aligned by the mean electrostatic potential, HSE06's valence-band top lies 0.49 eV below r²SCAN's, and its conduction-band bottom 0.01 eV above r²SCAN's, whose gap is 1.72 eV with the supercell's settings. Unless it is said below, a deep level stays put while those edges move, so its depth changes by that edge's shift.", "With r²SCAN, VASP also relaxed the states that are stable or nearly so in a larger supercell, of 144 atoms whose images lie 12.7 Å apart, and corrected them likewise. That changed their energies by −0.14 eV at +2, −0.02 eV at +1 and 0.00 eV at 0. The results include those changes, while the structures and the relaxation that follows a capture are the first cell's. Any other charge takes the change of the nearest one that was repeated. Counting from the valence-band top, the first cell alone gave (+2/+1) at 1.82 eV; (+1/0) not settled. A still larger cell might move (+2/+1) and the formation energy by up to as much again, either way.", "The level (+1/0) isn't given: a further electron may well be held like the one before it, but this method can't show how deeply. It isn't known whether the defect can turn negative.", "At a charge of +2, it has 4 Si at 2.34 Å, where C had 4 Si at 1.89 Å. At a charge of +1, with one unpaired electron and 38% of the atoms' spin on four Si and one Te, it has 4 Si at 2.36 Å, where C had 4 Si at 1.89 Å.", "At a charge of +1 the defect can capture a hole from the valence-band top, which frees 1.94 eV. The atoms then move, by 0.4 amu^½ Å in mass-weighted distance, and give 0.15 eV to phonons, so the emission peaks at 1.79 eV. Of that relaxation, 0.06 eV is the correction for the cell's size, mostly for the ions' polarisation beyond it. The motion and its forces are only those within the cell. By the forces that set off that motion, the phonons' mean energy is 79 meV, and so the Huang–Rhys factor is 1.8. That makes the band 0.25 eV wide at half its height in the cold, and 0.27 eV at 300 K. The two states' parabolas cross 5.5 eV up, which is the classical barrier to capture without light. Any error in HSE06's gap passes into these energies. Stiff modes rule the phonons' mean energy, so the Huang–Rhys factor is a lower bound. In our tests of an earlier version of this method in GaN, emission peaks were 0.15 to 0.9 eV too low, or 4 to 26% of its gap.", "These further numbers aren't settled. By r²SCAN's own states, at +2, +1 and 0, (+1/0) lies 0.03 eV inside the conduction band. A carrier in a wide orbital is counted from its band edge there, and moves with it from r²SCAN to HSE06. The energy of so spread an electron depends on the cell. At its one k-point, the perfect crystal's lowest empty level lies 0.70 eV above the conduction-band bottom.", "These numbers aren't settled, and are only for information. With the Fermi level at the valence-band top, the formation energy came out at 7.45 eV or less at a charge of 0. A bound isn't a run's energy, but that of the next charge with a weakly bound carrier added.", "The supercell's shape and volume were held, and the strain around this Te reaches its images, so the formation energies may be too high or too low.", "The size correction reaches 1.5 eV in the first supercell, so the energy at a charge of +2 is less sure.", "The chemical potentials rest on energies at 0 K in r²SCAN, by our DFT code, of the elements, the host and any competing phases, each relaxed within its symmetry and searched for lower magnetic states in small cells. Those phases were picked from lists of known and predicted crystals by earlier calculations and learned potentials' estimates, so one may have been missed. Unmeasured cells that seem to be only the host with a little of the guest weren't counted.", "The potentials depend on a compound of which our lists have no measured structure. If it isn't really so stable, the defect would usually cost less.", "Only the nearest neighbours are listed, so longer bonds may be left out."], "on HSE06": ["Our DFT code then relaxed the perfect cell and three of the defect's structures in HSE06, on the same lattice. The perfect cell's atoms hardly moved. The valence-band top is the perfect cell's highest level, moved by HSE06's step from its k-point to the true top, and the gap of 2.2 eV is HSE06's by our DFT code.", "A carrier is widely spread in the hybrid. Such an electron's level is less sure.", "At each structure's end our DFT code searched for a lower electronic state, with the net spin free. The atoms were held in that search, so it can miss a state that is lower only once they have moved. For the states that count it found none more than 0.03 eV lower.", "With r²SCAN, VASP also relaxed the states that are stable or nearly so in a larger supercell, of 144 atoms whose images lie 12.7 Å apart, and corrected them likewise. That changed their energies by −0.14 eV at +2, −0.02 eV at +1 and 0.00 eV at 0. HSE06 wasn't run in that cell, and its energies at those charges are given the same changes. A still larger cell might move a level by up to as much again, either way. Any other charge takes the change of the nearest one that was repeated.", "As the Fermi level rises through the gap, the defect's charge goes from +2 to +1, then 0. (+2/+1) lies 1.87 eV above the valence-band top and 0.36 eV below the conduction-band bottom. (+1/0) lies 2.17 eV above the valence-band top and 0.06 eV below the conduction-band bottom. No negative state was found to be stable in the gap.", "Counting from the valence-band top, the study from r²SCAN's energies, in the same gap, has (+2/+1) at 1.94 eV; (+1/0) not settled.", "At a charge of +2, it has 4 Si at 2.34 Å, where C had 4 Si at 1.89 Å. At a charge of +1, with one unpaired electron, it has 4 Si at 2.36 Å, where C had 4 Si at 1.89 Å. At a charge of 0, it has 4 Si at 2.37 to 2.40 Å, where C had 4 Si at 1.89 Å.", "The defect's own relaxation in HSE06 gained 0.00 eV at +2, 0.00 eV at +1 and 0.01 eV at 0. At a charge of +1 and 0 a carrier has a wide orbital, which in so small a cell gains up to 0.18 eV too much by exchange with itself, so it may be bound that much less.", "The following capture's numbers are only for information, and aren't settled, since a carrier has a wide orbital, which so small a cell confines. At a charge of +1 the defect can capture a hole from the valence-band top, which frees 1.87 eV. The atoms then move, by 0.4 amu^½ Å in mass-weighted distance, and give 0.14 eV to phonons, so the emission peaks at 1.73 eV. Of that relaxation, 0.06 eV is the correction for the cell's size, mostly for the ions' polarisation beyond it. The motion and its forces are only those within the cell. They relax too little within the cell for the phonons' energy to be told from noise, but by a classical estimate the band is 0.20 eV wide at half its height at 300 K. As it came, that energy is 80 meV, for a Huang–Rhys factor of 1.8, which is only for information. The two states' parabolas cross 5.2 eV up, which is the classical barrier to capture without light. Any error in HSE06's gap passes into these energies.", "No run was made at a negative charge, since the search stops where PBEsol shows no level of the defect's own for more electrons, so such a state isn't ruled out.", "Only the nearest neighbours are listed, so longer bonds may be left out."], "on DD-RSH-CAM": ["Our DFT code then relaxed the perfect cell and three of the defect's structures in DD-RSH-CAM, on the same lattice. The perfect cell's atoms hardly moved. The valence-band top is the perfect cell's highest level, moved by DD-RSH-CAM's step from its k-point to the true top, and the gap of 2.4 eV is DD-RSH-CAM's by our DFT code. DD-RSH-CAM's share of exact exchange falls from 100% at short range to 15% at long range, which is the inverse of the crystal's electronic permittivity, and is half way between at 0.3 Å.", "At each structure's end our DFT code searched for a lower electronic state, with the net spin free. The atoms were held in that search, so it can miss a state that is lower only once they have moved. For the states that count it found none more than 0.03 eV lower.", "With r²SCAN, VASP also relaxed the states that are stable or nearly so in a larger supercell, of 144 atoms whose images lie 12.7 Å apart, and corrected them likewise. That changed their energies by −0.14 eV at +2, −0.02 eV at +1 and 0.00 eV at 0. DD-RSH-CAM wasn't run in that cell, and its energies at those charges are given the same changes. A still larger cell might move a level by up to as much again, either way. Any other charge takes the change of the nearest one that was repeated.", "Its levels in DD-RSH-CAM aren't settled, since at a charge of +1 and 0 a carrier has a wide orbital, which in so small a cell gains up to 0.3 eV too much by exchange with itself.", "Counting from the valence-band top, the study from r²SCAN's energies, in HSE06's gap of 2.2 eV, has (+2/+1) at 1.94 eV; (+1/0) not settled. That puts (+2/+1) 0.29 eV below HSE06's conduction-band bottom.", "These further numbers aren't settled. By DD-RSH-CAM's own states, at +2, +1 and 0, (+2/+1) lies 0.49 eV below the conduction-band bottom, and (+1/0) lies 0.19 eV below the conduction-band bottom. The energy of so spread an electron depends on the cell. At its one k-point, the perfect crystal's lowest empty level lies 0.74 eV above the conduction-band bottom, and the electron gains up to 0.31 eV by exchange with itself."]}, "run_times": ["HSE06 single point, with a search for lower states, in our DFT code (72 atoms): 85 s on 8 vCPUs (AMD EPYC).", "HSE06 relaxation, with a search for lower states, in our DFT code (72 atoms): 34 s on 8 vCPUs (AMD EPYC).", "HSE06 band edges of the host in our DFT code (2 atoms): 5 s on 16 vCPUs (AMD EPYC).", "HSE06 relaxation, with a search for lower states, in our DFT code, 3 runs (72 atoms): 13 to 15 s each on one H200.", "DD-RSH-CAM single point, with a search for lower states, in our DFT code (72 atoms): 107 s on 8 vCPUs (AMD EPYC).", "DD-RSH-CAM relaxation, with a search for lower states, in our DFT code (72 atoms): 48 s on 8 vCPUs (AMD EPYC).", "DD-RSH-CAM band edges of the host in our DFT code (2 atoms): 7 s on 16 vCPUs (AMD EPYC).", "DD-RSH-CAM relaxation, with a search for lower states, in our DFT code, 3 runs (72 atoms): 24 to 33 s each on one H200.", "HSE06 single point, with a search for lower states, in our DFT code (72 atoms): 14 s on one H200.", "HSE06 single point of a reference in our DFT code, 2 runs (3 to 4 atoms): 16 to 32 s each on 8 vCPUs (AMD EPYC).", "r²SCAN single point, with a search for lower states, in our DFT code, 3 runs (72 atoms): 24 to 63 s each on 8 vCPUs (AMD EPYC, Intel Xeon).", "r²SCAN single point of a reference in our DFT code, 2 runs (3 to 4 atoms): 4 to 6 s each on 8 vCPUs (AMD EPYC).", "G₀W₀ of the host in our DFT code (2 atoms): 5 s on 16 vCPUs (AMD EPYC).", "G₀W₀ of a doped supercell in our DFT code (72 atoms): 25 s on 16 vCPUs (Intel Xeon)."]}